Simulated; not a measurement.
{"formula": "Mn2Pd3Al", "space_group": "P2/m", "property": "magnetocrystalline anisotropy and orbital moments", "method": {"name": "r²SCAN with spin–orbit coupling, in the projected form, by second variation, summed by tetrahedra", "program": "dft", "known_error": "On 20 ferromagnetic metals in our tests, given their measured structures and orders, it had the measured easy direction for 16 and the anisotropy constant within a factor of two for 10, but another order can reverse its sign. r²SCAN has no unique form for spins that can tilt. On 60 random magnets with small cells, in the DFT code but with smearing, older PAW data and coarser k-meshes, the spin–orbit part in its multicollinear form, which we trust less, differed from the projected form's by a median of 21%, and had the other sign for 6. In the projected form, second variation came within 10% of self-consistent runs for 56 of the 58 of those that had both."}, "notes": ["The remaining notes are on the crystal's structure and ground state.", "r²SCAN can give a metal moments that are too large, or that the real one lacks, and can choose the wrong order.", "r²SCAN's large moments on Mn made several metals' volumes over 5% too large in our tests."], "values": {"anisotropy_constant_MJ_per_m3": 0.49, "anisotropy_energy_meV_per_magnetic_atom": 0.13, "easy_axis": "[4 0 −1]", "hard_axis": "[304]", "direction_is_clear_of_the_k_point_error": true, "orbital_moments_μB": {"spins along [4 0 −1]": {"Mn": 0.011}, "spins along b": {"Mn": 0.012}}}, "structure": {"cell": {"a": 4.537, "b": 2.869, "c": 6.788, "beta": 98.52}, "sites": [["Mn", "2m", 0.1551, 0, 0.3424], ["Pd", "1b", 0, 0.5, 0], ["Pd", "2n", 0.3559, 0.5, 0.6802], ["Al", "1d", 0.5, 0, 0]], "relaxed_in": "r²SCAN", "starting_structure": "a calculated one from the Alexandria database"}, "ground_state": {"method": "r²SCAN", "program": "dft", "energy_above_hull_meV_per_atom": 16, "magnetic_order": "antiferromagnetic"}, "notes_on_the_results": {"notes": ["In the calculated order, spins are opposed in all of the Mn–Mn pairs at 2.73 Å and in all at 2.87 Å. The real crystal's pattern can be another.", "Spin–orbit coupling is added to the collinear state by second variation. In r²SCAN the spin moments within atomic spheres are Mn ±4.09 μB.", "The easiest direction is [4 0 −1]. Spins along b cost 0.133 meV per magnetic atom more, and along [304], the hardest, 0.214. The barrier between the first two is K = 0.49 MJ/m³, to within about 0.01 from the k-points and how they are summed.", "In meV per magnetic atom, the energy along b less that along [4 0 −1] is made of +0.071 from spin–orbit coupling in second variation with smearing, +0.004 from removing the smearing and +0.058 from the dipolar fields between the atoms (without a sample's shape). Half the change in each element's spin–orbit energy is Mn −0.069, Pd +0.137, Al +0.001. That splits what two elements cause together equally between them, and would add up to the first part if second order were exact.", "Orbital moments are means over a site's atoms, projected on orthogonalised (Löwdin) atomic orbitals, in second variation, and positive where parallel to the atom's spin.", "The dipolar part is summed over the spin density of the run without spin–orbit coupling. It leaves out each atom's field on itself, taking an atom to be all the points that lie nearest to it.", "In its projected form, r²SCAN sees the spin density only along the direction that is being tested, so a tilt of the spins away from that direction has no exchange field.", "The finest k-mesh has 1,920 points. The directions' energies are summed on it by tetrahedra, which have no smearing but converge more slowly with the k-mesh. The density, the spin and orbital moments and the elements' shares have a Gaussian smearing of 0.1 eV. The PAW data and the cutoff, of 528 eV, are the defaults of the DFT code.", "The anisotropy is for 0 K, and includes the dipolar energy. We haven't tested the orbital moments against measurements. The anisotropy belongs to the distorted crystal, and can be quite different in space group Cmmm, with which the relaxation began.", "The remaining notes are on the crystal's structure and ground state.", "The crystal's relaxation began in space group Cmmm with 6 atoms in the primitive cell, and didn't keep that symmetry."]}, "run_times": {"this_property": ["r²SCAN single point (12 atoms, 240 k-points, spin-polarised): 20 s on 8 vCPUs (Intel Xeon).", "NumPy and SciPy, dipolar sum over the spin density: 4 s on 8 vCPUs (Intel Xeon).", "r²SCAN single point with force-theorem magnetic anisotropy, continued from the converged state (12 atoms, 240 k-points, 1,920-point k-mesh for the non-self-consistent bands, spin-polarised): 4.0 min on 8 vCPUs (Intel Xeon).", "Together these used 35 vCPU-minutes."]}}